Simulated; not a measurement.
{"material": "amorphous SiO₂/largely crystalline HfO₂ with an oxide layer of 50% Dy and 50% La, at 3.6×10¹⁴ cations/cm²", "family": "thinner and thicker dipole layers between amorphous silica and largely crystalline hafnia", "design": {"dopant": "La", "codopant": "Dy", "share": 50, "cations": 4}, "added_cations_1e14_per_cm2": {"Dy": 1.81, "La": 1.81}, "method": "Learned potentials made this structure. NEP89 quenched the two films, and PET-MAD relaxed them, and then, with every mass set to 25 u, melted the middle of the stack at 5000 K, held it at 3200 K for 4.5 ps, cooled it to 1400 K in 9 ps and then to 100 K, and relaxed it. r²SCAN in our DFT code at 500 eV (PAW, Γ point, dipole correction) then relaxed it for up to 12 steps, towards 0.12 eV/Å. Atoms tagged 0 stayed where the potentials put them, and those tagged 2 moved as one body. The undoped stacks' and crystalline oxides' values were calculated beforehand in our DFT code, with the same PAW files. A threshold shift is the vacuum step of a blank, which is the same stack with a layer of HfO₂, less this stack's. The learned potential is poor for open 4f shells, so it melted Y in place of Dy, and only the DFT relaxation tells the two apart. There Dy is trivalent, with its 4f electrons held in the core, so their levels are left out of the gap. The blank's layer has as many cations as this one. What HSE06 adds to the blank is taken from a blank with eight. No cell was tested for whether bonds still join the silica to the hafnia.", "check_against_measurements": "At this dose the method failed its check. With La, Al and Y, mean shifts from the blank were 0.165 V off, where predicting no shift gives 0.166, though the three came out in the measured order. From the stack with no layer, which wasn't the check's zero, they were 0.05 V off. The measured values were interpolated or scaled from other doses, and the other elements and quantities are unchecked at this one. Measured with Dy alone, in other stacks: about −0.25 V from a 1 nm cap, of which an unknown share reached the interface (Van Elshocht et al., Journal of Vacuum Science and Technology B 27, 209, 2009). Measured with La alone, in other stacks: −55 mV for each 10¹⁴/cm² (Suarez-Segovia et al., IEEE Electron Device Letters), and −0.35 V from a cap of unknown dose (Sato et al., VLSI Symposium 2008).", "limits": "There is no silicon channel, gate metal or fixed charge, and the layer was put at the interface by hand. The potentials have no explicit long-range electrostatics. PET-MAD's energies favour large dipoles more than r²SCAN's do, so it probably exaggerates differences between layers. The slab's free faces can set its gap. The melt's height is fixed by an assumed volume for each oxide, which the added thickness mostly repeats.", "note": "This is one small glass. Its step scatters from glass to glass by 0.6 to 1.2 V, depending on the layer, so only the mean of many is a prediction. A state's shares are as our DFT code divides it among the atoms, and another division would give other shares.", "caution": "Some of these results are doubtful; see the notes after them.", "zero_of_the_shifts": "The blank only adds HfO₂ to HfO₂, which should shift nothing, yet its vacuum step lies 0.21 ± 0.05 V from that of the stack with no layer, for an unknown cause. So the zero of these shifts is unsure by about that much, and those from the blank were mostly more negative than the measured ones.", "threshold_shift_of_all_cells_V": {"mean": -0.312, "standard_error": 0.072, "cells": 128, "mean_from_the_stack_with_no_layer": -0.099}, "r2SCAN": {"vacuum_step_hafnia_less_silica_eV": -0.346, "slab_gap_eV": 4.172, "highest_filled_state_shares": {"O": 0.93, "Si": 0.0, "Hf": 0.05, "Dy": 0.0, "La": 0.02}, "lowest_empty_state_shares": {"O": 0.44, "Si": 0.1, "Hf": 0.05, "Dy": 0.03, "La": 0.38}, "threshold_shift_V": -0.883, "largest_force_left_eV_per_angstrom": 0.405, "dopants": {"Dy": {"effective_coordination_number": 5.52, "oxygen_bond_angstrom": 2.274, "share_of_its_oxygens_on_Si": 0.45, "share_of_its_oxygens_on_Hf": 0.64}, "La": {"effective_coordination_number": 5.45, "oxygen_bond_angstrom": 2.431, "share_of_its_oxygens_on_Si": 0.55, "share_of_its_oxygens_on_Hf": 0.45}}, "Si_O_Si_bridges": 45, "oxygens_on_one_Si": 6, "O_O_bonds": 0}, "structure_from_the_learned_potentials": {"cell_angstrom": [10.5, 10.5, 28.0], "elements": "O Si Si O O O Si O O O O Si O Si Si O Si Si O O O Si Si O O O O O O O O O Si O O O Si Si O O O Si O O O O Si O Si O Si O O O O Si O O Si Si O O Si Si O O Si O Si O O O Hf O O Hf O O Hf O O O Hf Hf Hf O O Hf O O Hf O O Hf O O O Hf O O O O O O Hf Hf O O O O O O O O O O O Hf Hf O O O O O O Hf Hf O O Hf O O Hf Hf Hf O O O O Hf O Hf Hf Hf Dy O La O O O O O La Dy", "tags": "1101111001111010111110111011011110010100000000110000011001111100100100001221221122211221221112221111111221112112122212211121221222112222211112211111111111", "positions_angstrom": [[1.846, 2.727, 9.564], [1.71, 8.122, 9.579], [0.545, 3.571, 8.992], [1.575, 3.265, 12.127], [10.226, 3.804, 10.379], [9.301, 9.86, 13.3], [5.524, 3.086, 11.114], [4.433, 6.752, 5.405], [5.133, 9.379, 5.901], [8.416, 8.841, 10.334], [4.886, 5.593, 9.607], [9.329, 7.581, 10.797], [6.26, 5.74, 14.189], [8.955, 9.348, 7.042], [5.387, 9.453, 12.306], [5.259, 4.156, 5.461], [9.108, 8.206, 13.788], [6.025, 7.328, 14.067], [1.244, 10.303, 12.628], [5.283, 1.818, 10.135], [9.887, 1.914, 12.577], [8.358, 6.497, 8.295], [2.593, 10.212, 11.718], [6.019, 2.836, 12.596], [3.957, 3.628, 11.167], [4.256, 7.725, 7.843], [8.837, 6.388, 9.838], [9.763, 4.555, 12.784], [6.817, 6.023, 8.219], [6.045, 10.363, 13.492], [9.136, 7.382, 12.389], [5.837, 7.911, 12.527], [5.913, 0.464, 9.618], [9.848, 2.943, 8.018], [9.446, 10.3, 8.256], [3.767, 9.661, 12.719], [4.066, 5.213, 5.839], [2.614, 2.736, 11.0], [5.896, 3.523, 7.872], [5.955, 1.586, 5.946], [10.474, 4.151, 5.728], [6.244, 3.152, 6.326], [1.408, 8.662, 8.079], [2.59, 8.597, 5.838], [10.284, 9.016, 6.116], [8.441, 7.936, 7.616], [10.256, 0.356, 12.326], [10.029, 0.242, 10.733], [6.064, 0.06, 6.56], [7.864, 3.404, 6.139], [1.165, 8.214, 6.546], [2.559, 4.74, 5.392], [1.379, 4.453, 7.895], [7.52, 0.679, 9.71], [2.985, 1.193, 11.304], [1.242, 4.994, 6.343], [0.971, 6.608, 6.374], [2.538, 6.727, 9.475], [10.46, 3.413, 11.972], [8.845, 10.288, 9.745], [5.525, 9.815, 10.726], [6.62, 4.013, 10.3], [9.262, 3.897, 6.803], [3.867, 6.323, 8.632], [2.495, 9.253, 10.431], [5.434, 0.229, 8.059], [4.122, 8.143, 6.244], [0.381, 7.837, 10.453], [6.134, 4.733, 8.933], [9.126, 5.378, 7.445], [7.634, 10.082, 6.402], [3.843, 5.244, 7.438], [3.576, 2.673, 17.141], [5.556, 7.94, 20.792], [5.555, 0.164, 20.598], [0.288, 2.67, 17.104], [9.055, 7.94, 20.79], [7.307, 5.454, 22.553], [0.112, 7.718, 16.922], [7.188, 4.079, 18.825], [9.058, 0.163, 20.599], [0.305, 3.013, 22.603], [9.056, 4.161, 22.18], [9.031, 5.185, 18.556], [7.238, 2.644, 17.364], [3.805, 5.455, 22.553], [9.054, 2.69, 20.79], [3.931, 7.828, 17.162], [3.805, 8.263, 22.605], [7.305, 3.012, 22.608], [9.145, 10.428, 18.451], [0.248, 1.239, 18.938], [8.952, 6.445, 16.877], [9.057, 9.41, 22.182], [0.306, 8.262, 22.605], [0.306, 0.205, 22.556], [8.889, 9.068, 16.817], [2.01, 5.298, 18.417], [5.669, 9.05, 16.921], [5.467, 3.699, 16.903], [7.375, 6.602, 18.972], [7.361, 9.269, 18.811], [0.485, 9.284, 18.169], [0.304, 5.455, 22.553], [2.056, 4.16, 22.18], [7.297, 7.832, 17.367], [8.907, 3.799, 17.098], [5.628, 6.516, 17.056], [7.305, 0.203, 22.555], [2.867, 9.48, 16.472], [6.047, 0.963, 16.7], [9.057, 5.414, 20.596], [3.927, 1.309, 18.737], [2.056, 0.163, 20.598], [5.556, 5.414, 20.597], [5.556, 2.689, 20.793], [7.296, 1.316, 18.958], [5.556, 4.161, 22.18], [7.305, 6.825, 21.08], [3.779, 6.58, 18.886], [0.318, 4.099, 18.656], [0.199, 6.625, 18.822], [2.056, 2.689, 20.79], [8.977, 1.264, 16.938], [3.806, 3.013, 22.606], [3.805, 1.574, 21.081], [5.453, 5.135, 18.512], [7.306, 8.262, 22.607], [2.055, 5.414, 20.597], [2.056, 9.41, 22.181], [2.045, 3.952, 16.837], [4.776, 7.95, 14.903], [0.305, 6.824, 21.079], [5.556, 9.411, 22.182], [0.304, 1.574, 21.08], [2.055, 7.941, 20.789], [3.806, 0.204, 22.556], [1.942, 1.389, 17.018], [3.713, 4.082, 18.708], [2.187, 10.418, 18.363], [10.24, 7.752, 14.825], [7.305, 1.575, 21.082], [3.805, 6.825, 21.079], [5.644, 10.412, 18.48], [5.467, 3.663, 14.469], [7.359, 2.836, 15.165], [9.016, 4.666, 14.83], [2.013, 6.838, 16.932], [3.873, 9.221, 18.733], [7.589, 8.049, 14.488], [4.043, 2.088, 15.223], [10.448, 3.017, 15.23], [7.857, 0.632, 14.908], [4.331, 10.351, 15.103]]}, "structure_after_r2SCAN": {"cell_angstrom": [10.5, 10.5, 28.0], "elements": "O Si Si O O O Si O O O O Si O Si Si O Si Si O O O Si Si O O O O O O O O O Si O O O Si Si O O O Si O O O O Si O Si O Si O O O O Si O O Si Si O O Si Si O O Si O Si O O O Hf O O Hf O O Hf O O O Hf Hf Hf O O Hf O O Hf O O Hf O O O Hf O O O O O O Hf Hf O O O O O O O O O O O Hf Hf O O O O O O Hf Hf O O Hf O O Hf Hf Hf O O O O Hf O Hf Hf Hf Dy O La O O O O O La Dy", "tags": "1101111001111010111110111011011110010100000000110000011001111100100100001221221122211221221112221111111221112112122212211121221222112222211112211111111111", "positions_angstrom": [[1.894, 2.849, 9.609], [1.712, 8.155, 9.594], [0.545, 3.571, 8.992], [1.546, 3.478, 12.128], [10.197, 3.838, 10.338], [9.236, 10.056, 13.153], [5.588, 3.118, 11.143], [4.433, 6.752, 5.405], [5.133, 9.379, 5.901], [8.411, 8.938, 10.332], [4.872, 5.569, 9.607], [9.304, 7.661, 10.798], [6.239, 6.021, 14.053], [8.955, 9.348, 7.042], [5.452, 9.667, 12.25], [5.259, 4.156, 5.461], [9.001, 8.48, 13.727], [5.966, 7.6, 13.987], [1.246, 10.313, 12.568], [5.268, 1.903, 10.12], [9.946, 1.985, 12.489], [8.358, 6.497, 8.295], [2.619, 10.288, 11.686], [6.194, 2.897, 12.596], [4.021, 3.664, 11.352], [4.256, 7.725, 7.843], [8.829, 6.456, 9.841], [9.556, 4.618, 12.659], [6.817, 6.023, 8.219], [6.168, 10.629, 13.337], [9.035, 7.519, 12.39], [5.886, 8.122, 12.434], [5.928, 0.561, 9.582], [9.848, 2.943, 8.018], [9.446, 10.3, 8.256], [3.839, 9.856, 12.657], [4.066, 5.213, 5.839], [2.618, 2.868, 11.068], [5.896, 3.523, 7.872], [5.955, 1.586, 5.946], [10.474, 4.151, 5.728], [6.244, 3.152, 6.326], [1.408, 8.662, 8.079], [2.59, 8.597, 5.838], [10.284, 9.016, 6.116], [8.441, 7.936, 7.616], [10.304, 0.415, 12.22], [10.069, 0.354, 10.635], [6.064, 0.06, 6.56], [7.864, 3.404, 6.139], [1.165, 8.214, 6.546], [2.559, 4.74, 5.392], [1.379, 4.453, 7.895], [7.538, 0.805, 9.674], [2.901, 1.307, 11.316], [1.242, 4.994, 6.343], [0.971, 6.608, 6.374], [2.546, 6.755, 9.487], [10.425, 3.542, 11.945], [8.837, 10.368, 9.724], [5.549, 9.913, 10.648], [6.656, 4.046, 10.297], [9.262, 3.897, 6.803], [3.867, 6.323, 8.632], [2.512, 9.312, 10.405], [5.434, 0.229, 8.059], [4.122, 8.143, 6.244], [0.373, 7.894, 10.473], [6.134, 4.733, 8.933], [9.126, 5.378, 7.445], [7.634, 10.082, 6.402], [3.843, 5.244, 7.438], [3.4, 3.123, 16.871], [5.407, 8.464, 20.523], [5.406, 0.687, 20.329], [0.115, 3.112, 16.873], [8.906, 8.463, 20.521], [7.158, 5.977, 22.284], [0.014, 8.188, 16.785], [7.015, 4.561, 18.541], [8.909, 0.687, 20.33], [0.156, 3.536, 22.334], [8.906, 4.684, 21.911], [8.865, 5.651, 18.315], [7.052, 3.11, 17.101], [3.656, 5.978, 22.284], [8.905, 3.213, 20.521], [3.828, 8.278, 16.872], [3.656, 8.786, 22.336], [7.156, 3.536, 22.339], [8.992, 10.926, 18.178], [-0.008, 1.822, 18.634], [8.839, 6.888, 16.669], [8.908, 9.933, 21.913], [0.157, 8.786, 22.336], [0.157, 0.728, 22.286], [8.851, 9.479, 16.64], [1.872, 5.76, 18.154], [5.567, 9.549, 16.649], [5.255, 4.2, 16.613], [7.249, 7.103, 18.715], [7.225, 9.771, 18.541], [0.403, 9.804, 17.975], [0.156, 5.978, 22.284], [1.907, 4.683, 21.91], [7.198, 8.327, 17.103], [8.775, 4.254, 16.864], [5.538, 6.992, 16.822], [7.156, 0.726, 22.286], [2.845, 9.991, 16.209], [5.767, 1.518, 16.504], [8.908, 5.937, 20.326], [3.763, 1.797, 18.494], [1.907, 0.686, 20.329], [5.407, 5.938, 20.328], [5.407, 3.213, 20.524], [7.148, 1.816, 18.702], [5.407, 4.684, 21.911], [7.156, 7.349, 20.81], [3.656, 7.054, 18.616], [0.178, 4.596, 18.394], [0.076, 7.117, 18.588], [1.907, 3.212, 20.521], [8.714, 1.687, 16.619], [3.657, 3.537, 22.337], [3.656, 2.097, 20.812], [5.285, 5.615, 18.252], [7.157, 8.785, 22.338], [1.906, 5.937, 20.328], [1.907, 9.933, 21.912], [1.846, 4.403, 16.532], [4.691, 8.24, 14.743], [0.156, 7.348, 20.81], [5.408, 9.934, 21.913], [0.155, 2.098, 20.811], [1.906, 8.464, 20.52], [3.656, 0.727, 22.287], [1.77, 1.846, 16.771], [3.53, 4.547, 18.43], [2.128, 10.865, 18.091], [10.179, 8.021, 14.691], [7.156, 2.098, 20.812], [3.656, 7.349, 20.81], [5.515, 10.897, 18.239], [5.252, 4.055, 14.242], [7.177, 3.486, 14.982], [8.838, 5.257, 14.655], [1.916, 7.31, 16.69], [3.774, 9.677, 18.483], [7.52, 8.25, 14.471], [3.863, 2.506, 14.95], [10.048, 3.246, 14.955], [8.139, 1.627, 14.278], [4.501, 10.821, 14.987]]}, "notes_on_the_results": {"known_limit": "Where our DFT code holds a lanthanide's 4f shell in the core, it uses pslibrary's PAW files with an added f projector. That projector was set by agreement with VASP, so a repeat in VASP isn't wholly independent. "}, "run_times": ["melt and quench of 2 cells with the learned potential PET-MAD, 64 runs (154 atoms): 1,974 to 5,751 s each on 4 vCPUs (AMD EPYC, Intel Xeon).", "r²SCAN relaxation in our DFT code, 128 runs (154 atoms): 101 to 719 s each on 16 vCPUs (AMD EPYC, Intel Xeon).", "HSE06 single point in our DFT code, 4 runs (154 atoms): 476 to 935 s each on 16 vCPUs (AMD EPYC, Intel Xeon)."]}